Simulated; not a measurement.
{"formula": "In7AlP8", "space_group": "F-43m", "property": "core-level shift in X-ray photoemission", "of": {"line": "P 2p", "reference": "CoP, in space group 62"}, "method": {"name": "r²SCAN without spin–orbit coupling, with a core electron taken out of one atom in a supercell of 64 atoms, and the valence electrons relaxed (ΔSCF). Our own script subtracts the reference crystal's result", "program": "VASP 6.6.1, with our DFT code and pydefect 0.10.1 for a charged supercell's images", "known_error": "In our tests on 31 lines of mostly covalent crystals with a gap and no oxygen or halogen, it missed the measured shifts by 0.3 eV on average, usually too high, and by about 0.9 in diamond, AlN and ZnS, while in ionic oxides most shifts were about 1 eV too high."}, "notes": ["The hole leaves the supercell charged. The screening part includes a correction of +0.19 eV for its periodic images, with the electrons' permittivity of 9.2 that our DFT code gives in r²SCAN.", "Counted from the valence band's top, as the known error's measurements of such crystals are too, a shift tells as much of that top as of the atom's charge. Counted from the Fermi level, as most spectra are, the line would lie higher by up to that top's real distance from the conduction band. The top is r²SCAN's, whose error differs between kinds of state, so a small shift between two crystals with unlike tops may be the functional's.", "The sites of P are numbered as the structure lists them, and a value without a site is the mean over its atoms.", "A positive shift is a higher binding energy than the reference's. The initial-state part is from the level's depth in the ground state, and the screening part is positive where the hole is screened less well than in the reference. Satellites, vibrations and surfaces are left out.", "The level's depth is from the crystal's own cell, and the screening part from two runs of the supercell with the same settings, with the hole and without. There the hole's atom is a species of its own, and the others may have softer PAW files.", "The reference was calculated at its measured structure.", "The remaining notes are on the crystal's structure and ground state.", "The gap in r²SCAN+rVV10 is typically 20 to 30% too narrow, by our tests."], "values": {"binding_energy_from_the_valence_band_top_eV": 127.59, "binding_energy_shift_eV": -1.91, "initial_state_part_eV": -2.28, "screening_part_eV": 0.37, "binding_energy_from_the_valence_band_top_by_site_eV": {"P1": 127.66, "P2": 127.52}, "binding_energy_shift_by_site_eV": {"P1": -1.84, "P2": -1.98}, "initial_state_part_by_site_eV": {"P1": -2.23, "P2": -2.33}, "screening_part_by_site_eV": {"P1": 0.39, "P2": 0.35}, "counted_from": "the valence band's top", "reference_counted_from": "the Fermi level"}, "structure": {"cell": {"a": 11.663}, "sites": [["In", "4a", 0, 0, 0], ["In", "24g", 0.0006, 0.25, 0.25], ["Al", "4b", 0.5, 0.5, 0.5], ["P", "16e", 0.3806, 0.3806, 0.3806], ["P", "16e", 0.875, 0.875, 0.875]], "relaxed_in": "r²SCAN+rVV10", "starting_structure": "an ordered model of a disordered alloy, made by putting other elements into a structure from the Materials Project or the Crystallography Open Database and relaxing it with the learned potential PET-OMat"}, "ground_state": {"method": "r²SCAN+rVV10", "program": "our DFT code", "energy_above_hull_meV_per_atom": 9, "magnetic_order": "none"}, "run_times": {"this_property": ["Our DFT code, r²SCAN DFPT permittivity and Born charges with their ground state (16 atoms, 4×4×4 k-mesh, further k-points of its own for the field's response): 49 s on 16 vCPUs (AMD EPYC).", "pydefect, image-charge correction: 2 s on 4 vCPUs (AMD EPYC).", "Its runs, timed or not, include those on its reference."]}}